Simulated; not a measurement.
{"formula": "Sc5TaC4", "space_group": "C2/m", "property": "electric field gradients and quadrupole couplings", "method": {"name": "r²SCAN", "program": "dft", "known_error": "In our tests on 74 crystals, 83 quadrupole couplings of various elements lay typically 10% from the measured ones, and within 25% four times in five, though small ones can be far off."}, "notes": ["The gradients are for atoms at rest. Vzz is the tensor's principal value of largest size. A coupling is the size of eQVzz/h, for the isotope's tabulated quadrupole moment Q (Stone, IAEA, INDC(NDS)-0833, 2021). A site's number counts its element's sites in the structure's order.", "Spin–orbit coupling is left out, which can move the gradients at and beside Ta. In our tests it moved some heavy elements' by next to nothing, and Bi's in Bi₂Se₃ by over half."], "caution": "Some of these results are doubtful; see the notes after them.", "values": {"sites": {"Sc1": {"Vzz_1e21_V_per_m2": 8.06, "asymmetry": 0.17, "Vzz_axis": "at 90° to its shortest bond (to C)", "isotope": "45Sc", "quadrupole_coupling_size_MHz": 42.9, "highest_NQR_line_MHz": 9.16}, "Sc2": {"Vzz_1e21_V_per_m2": -3.89, "asymmetry": 0.28, "Vzz_axis": "towards a neighbouring C", "isotope": "45Sc", "quadrupole_coupling_size_MHz": 20.7, "highest_NQR_line_MHz": 4.4}, "Sc3": {"Vzz_1e21_V_per_m2": -0.75, "asymmetry": 0.24, "Vzz_axis": "at 55° to its shortest bond (to C)", "isotope": "45Sc", "quadrupole_coupling_size_MHz": 4.01, "highest_NQR_line_MHz": 0.854}, "Ta": {"Vzz_1e21_V_per_m2": -7.98, "asymmetry": 0.72, "isotope": "181Ta", "quadrupole_coupling_size_MHz": 611, "highest_NQR_line_MHz": 124}, "C1": {"Vzz_1e21_V_per_m2": 0.61, "asymmetry": 0.99}, "C2": {"Vzz_1e21_V_per_m2": -0.43, "asymmetry": 0.41}}}, "structure": {"cell": {"a": 14.25, "b": 3.26, "c": 6.569, "beta": 103.22}, "sites": [["Sc", "2a", 0, 0, 0], ["Sc", "4i", 0.3334, 0, 0.6486], ["Sc", "4i", 0.3396, 0, 0.1857], ["Ta", "2c", 0, 0, 0.5], ["C", "4i", 0.1629, 0, 0.5848], ["C", "4i", 0.4994, 0, 0.7421]], "relaxed_in": "r²SCAN", "starting_structure": "a calculated one from the Alexandria database"}, "ground_state": {"method": "r²SCAN", "program": "dft", "energy_above_hull_meV_per_atom": 0, "magnetic_order": "none"}, "notes_on_the_results": {"notes": ["At Ta, C1 and C2, a coarser mesh of k-points may change the gradient by up to a quarter, or by 0.04 × 10²¹ V/m² where it is small.", "Where the asymmetry is near 1, Vzz's sign and axis say little."]}, "run_times": {"this_property": ["r²SCAN single point with electric field gradients, 2 runs (10 atoms): 25 s (1,440 k-points) and 35 s (3,000 k-points) on 16 vCPUs (AMD EPYC)."]}}